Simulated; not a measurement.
{"formula": "HgAl2Se4", "space_group": "I-4", "property": "point defect", "of": {"defect": "Li on Hg's site"}, "method": {"name": "HSE06 supercell at one k-point, with the atoms held where r²SCAN left them after a search in PBEsol, and corrected for its size", "program": "VASP 6.6.1, with our DFT code for the band gap and the permittivities, and pydefect 0.10.1 for the correction", "known_error": "Only two deep acceptors' levels were checked, which were 0.06 and 0.13 eV deeper than measured; it binds localised holes less deeply than our study in r²SCAN, by up to 2 eV in the widest gaps."}, "notes": ["Charges from +3 to −1 were calculated, in a supercell of 56 atoms whose images lie 11.6 Å apart. There, at one mean-value k-point, away from Γ, VASP relaxed 14 defect structures with PBEsol, and then, with r²SCAN, the best at each charge that the defect held. A relaxation stops, often at its first step in the second functional, once it is predicted to gain under 4 meV more in the first or 8 meV in the second, and that gain is counted. One that runs out of steps may have up to 50 meV left. The size correction (after Kumagai and Oba) uses a static permittivity of 10.0 to 11.5 by axis.", "This Li has no valence electron left to give once the defect's charge is −1, so at +1 the further holes are on the host's atoms. Only the nearest neighbours are listed, so longer bonds may be left out.", "The remaining notes are on the crystal's structure and ground state.", "The gap in r²SCAN is typically 20 to 30% too narrow, by our tests.", "With spin–orbit coupling a gap in r²SCAN is usually too narrow, so it needn't be nearer the real one than the gap without."], "caution": "Some of these results are doubtful; see the notes after them.", "values": {"host_band_gap_eV": 2.41, "stable_charges": null, "transition_levels": [{"charges": "+1/0", "above_valence_band_eV": null, "below_conduction_band_eV": null}, {"charges": "0/-1", "above_valence_band_eV": null, "below_conduction_band_eV": null}]}, "structure": {"cell": {"a": 5.811, "c": 10.819}, "sites": [["Hg", "2a", 0, 0, 0], ["Al", "2b", 0, 0, 0.5], ["Al", "2c", 0, 0.5, 0.25], ["Se", "8g", 0.2279, 0.2307, 0.6377]], "relaxed_in": "r²SCAN", "starting_structure": "a measured one from the Crystallography Open Database"}, "ground_state": {"method": "r²SCAN", "program": "our DFT code", "energy_above_hull_meV_per_atom": 0, "magnetic_order": "none"}, "notes_on_the_results": {"notes": ["VASP then ran HSE06 on three of the defect's structures and on the perfect cell, with the atoms held. Those are the states that were stable in r²SCAN or might become so, and the hybrid hasn't tested any other charge. The valence-band top is the perfect cell's highest level, moved by r²SCAN's step from its k-point to the true top, and the gap of 2.4 eV is HSE06's by our DFT code. These values leave out spin–orbit coupling, which narrows the ground state's gap by 0.12 eV.", "As the Fermi level rises through the gap, the defect's charge seems to go from +1 to 0, then −1. (+1/0) isn't settled: at a charge of 0, the study in r²SCAN, with self-interaction taken out, traps its hole, and the hybrid binds it less than that study does, and by under 0.6 eV if at all, on a structure from that study. The charge of +1 may not be stable at all, since the state at a charge of 0 may lie lower. (0/−1) isn't settled: at a charge of 0, the study in r²SCAN, with self-interaction taken out, traps its hole, and the hybrid binds it less than that study does, and by under 0.6 eV if at all, on a structure from that study. Whatever that state's energy, the charges +1 and −1 cross 0.35 eV above the valence-band top and 2.06 eV below the conduction-band bottom, so the acceptor level is at least that deep.", "Counting from the valence-band top, the study from r²SCAN's energies, in the same gap, has (0/−1) at 0.69 eV. That study's energy at a charge of 0 isn't plain r²SCAN's, whose self-interaction tends to spread a carrier. The trapped hole's energy is taken from its orbital, as calculated in the same structure without that carrier.", "At a charge of −1, it has 4 Se at 2.58 Å, where Hg had 4 Se at 2.68 Å. At a charge of +1, it has 4 Se at 2.50 to 2.67 Å, where Hg had 4 Se at 2.68 Å, and one Se atom has moved 0.9 Å off its site, and two Se have formed a bond of 2.42 Å.", "With self-interaction taken out, the study in r²SCAN traps a hole 0.69 eV from the valence-band top, at a charge of 0. Methods can differ by half an eV or more on such a carrier, even on one structure.", "These further numbers aren't settled. A state at a charge of 0 isn't counted, since a carrier is bound less than in r²SCAN with its self-interaction taken out. If it is counted, then by HSE06's own states, at +1, 0 and −1, (+1/0) lies 0.34 eV above the valence-band top, and (0/−1) lies 0.37 eV above the valence-band top.", "No starting structure put a second hole into the first one's distortion, so a state with two may lie lower than any here, which would deepen its level or add one.", "HSE06 often makes so wide a gap too narrow, by a few tenths of an eV or, in the widest, by over 2 eV, so levels may lie further from one edge or both than is given, and one just inside the true gap may be missed.", "The remaining notes are on the crystal's structure and ground state.", "Learned potentials relaxed some other structures of this formula and put them higher, and DFT didn't calculate them, so one may still be lower."]}, "run_times": {"this_property": ["Our DFT code, r²SCAN single point (7 atoms, 4×4×4 k-mesh): 8 s on 4 vCPUs (Intel Xeon).", "Our DFT code, HSE06 single point with band energies (7 atoms, 4×4×4 k-mesh, bands at 1 k-point): 36 s on 16 vCPUs (Intel Xeon).", "Our DFT code, r²SCAN single point with band energies (7 atoms, 5×5×5 k-mesh, bands at 4 k-points): 9 s on 4 vCPUs (Intel Xeon).", "Our DFT code, r²SCAN DFPT Γ-point phonons, permittivity and Born charges with their ground state (7 atoms, 75 k-points, 7×7×7 k-mesh for the density and further k-points of its own for the field's response): 49 s on 16 vCPUs (AMD EPYC).", "pydefect, finite-size charge corrections, 21 runs: 2 to 3 s each on 4 vCPUs, summing to 44 s.", "Its runs, timed or not, include those on the perfect crystal, and the semilocal search for the defect's structures."]}}